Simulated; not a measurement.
{"formula": "Na2OsO4", "space_group": "P-62m", "property": "relaxed structure and formation energy", "method": {"name": "r²SCAN", "program": "dft", "known_error": "On oxides and halides in our tests, it missed measured formation enthalpies by 0.07 eV per atom and volumes by 1% on average. Its competing phases and elements may have used any of our builds. Put on one zero, their energies agreed within 0.13 meV per atom in nine of ten, but about one magnetic run in fifty ended in another state."}, "notes": ["A learned potential took the relaxation's first steps, and DFT finished it. No distortion of lower symmetry was looked for, except any that an order of spins or orbitals brings, so the crystal may be unstable against one.", "The values with spin–orbit coupling rest on a further run, with no atom moved. All the others leave it out.", "The hull is built from a list of measured and predicted phases of these elements, in the same method. Most of those were relaxed by a learned potential and then loosely by DFT, which in a few left the potential's cell as it was.", "In our tests the cohesive energies of 22 transition metals missed by 0.4 eV per atom on average, and a compound carries its elements' errors in proportion.", "A label such as Na1 counts that element's sites, in the structure's order.", "The formation energy is relative to bcc Na, hcp Os and O₂ molecules.", "A real form can lie above another if it is made at high pressure or temperature. DFT can also misrank two forms, as r²SCAN puts rutile above anatase, and hcp Co above bcc."], "caution": "Some of these results are doubtful; see the notes after them.", "values": {"formation_energy_eV_per_atom": -1.519, "energy_above_hull_meV_per_atom": 10, "cohesive_energy_eV_per_atom": 4.61, "band_gap_eV": 0.52, "gap_is_direct": false, "least_direct_gap_eV": 0.65, "density_g_per_cm3": 6.06, "volume_Å3_per_atom": 11.74, "magnetic_order": "none", "formation_energy_with_spin_orbit_eV_per_atom": -1.529, "band_gap_with_spin_orbit_eV": 0.52, "least_direct_gap_with_spin_orbit_eV": 0.6, "dimensions_of_bonding": 3, "is_polar": false, "nearest_neighbours_Å": {"Os–O": 1.78, "Na–O": 2.26}, "neighbours": {"Na1": "6 O at 2.42 Å [NaO₆ trigonal prism]", "Na2": "9 O (6 at 2.49 and 3 at 2.77 Å)", "Na3": "7 O (1 at 2.26, 4 at 2.38 and 2 at 2.54 Å)", "Os": "6 O (2 at 1.78, 2 at 1.99 and 2 at 2.04 Å) [OsO₆ octahedron, uneven bonds, angles 77 to 105°]", "O1": "2 Os at 1.99 Å (105° apart) and 3 Na (1 at 2.26 and 2 at 2.77 Å)", "O2": "2 Os at 2.04 Å (101° apart) and 4 Na (2 at 2.42 and 2 at 2.54 Å)", "O3": "1 Os at 1.78 Å and 4 Na (2 at 2.38 and 2 at 2.49 Å)"}, "shortest_distances_of_other_pairs_Å": {"Na–Os": 3.13, "Na–Na": 3.16, "Os–Os": 3.16}, "lowest_mixture_of_other_formulas": [{"formula": "Na3OsO5", "space_group": "P3_121", "share_of_atoms": 0.643, "formation_energy_eV_per_atom": -1.554, "structure_is_from": "the Materials Project"}, {"formula": "NaOsO3", "space_group": "P2_1/m", "share_of_atoms": 0.357, "formation_energy_eV_per_atom": -1.445, "structure_is_from": "our own calculations"}], "energy_above_that_mixture_meV_per_atom": -4}, "structure": {"cell": {"a": 9.495, "c": 3.159}, "sites": [["Na", "1a", 0, 0, 0], ["Na", "2d", "1/3", "2/3", 0.5], ["Na", "3g", 0.3049, 0, 0.5], ["Os", "3f", 0.6703, 0, 0], ["O", "3g", 0.5425, 0, 0.5], ["O", "3g", 0.8064, 0, 0.5], ["O", "6j", 0.2159, 0.4325, 0]], "relaxed_in": "r²SCAN", "before_relaxation": {"source": "a calculated one from the Materials Project", "space_group": "P-62m", "cell": {"a": 9.473, "c": 3.17}, "sites": [["Na", "1a", 0, 0, 0], ["Na", "2d", "1/3", "2/3", 0.5], ["Na", "3g", 0.3057, 0, 0.5], ["Os", "3f", 0.6708, 0, 0], ["O", "3g", 0.5422, 0, 0.5], ["O", "3g", 0.808, 0, 0.5], ["O", "6j", 0.2149, 0.4335, 0]]}}, "measured": ["Measurements find no magnetic order, by magnetic measurements (quoted by Sereika et al., arXiv:1812.06256, 2018)."], "notes_on_the_results": {"notes": ["With a gap as narrow as this crystal's, r²SCAN can put the wrong valley lowest, as it does in Ge.", "Through its 6 O, Na1 shares faces with 2 Na, edges with 6 Na and 3 Os, and corners with 6 Os. Through its 9 O, Na2 shares faces with 5 Na, edges with 6 Os, and corners with 9 Na. Through its 7 O, Na3 shares faces with 2 Na, edges with 4 Na and 4 Os, and corners with 6 Na and 2 Os. Through its 6 O, Os shares edges with 9 Na and 2 Os, and corners with 4 Na.", "The crystal lies 10 meV per atom above another structure of this formula, one built by analogy with a form of Na₂UO₄, in space group Pba2. That structure has a formation energy of −1.529 eV per atom and 12.1 Å³ per atom, and is listed with 14 atoms in its primitive cell. On its own mesh of k-points, that structure's gap is 0.5 eV in r²SCAN (a full calculation, which looks between those k-points, may find it up to 1 eV narrower, or closed).", "The relaxed crystal is itself among the listed phases, one from the Materials Project, and the Materials Project or the COD lists a sample in its space group.", "No lower state came from starting with parallel or opposed spins.", "The band gap is indirect, from a point near k = (0, 0, 0.22) to L. The least direct gap lies at a point near k = (0, 0, 0.24). Here k is in the reciprocal axes of the conventional cell.", "At its size, the gap in r²SCAN is typically 20 to 40% too narrow, by our tests, and can be under half the real one."]}, "run_times": {"relaxation_and_ground_state": ["r²SCAN single point, 5 runs (21 atoms): from 15 s (72 k-points, light settings) to 35 s (72 k-points, spin-polarised, light settings) on 4 vCPUs (AMD EPYC), summing to 1.9 min.", "r²SCAN relaxation (21 atoms, 81 k-points, 8 steps): 15 s on 16 vCPUs (AMD EPYC).", "r²SCAN single point with band energies (21 atoms, 160 k-points, bands at 77 k-points): 11 s on 16 vCPUs (AMD EPYC).", "r²SCAN single point with band energies (21 atoms, 160 k-points, bands at 22 k-points): 47 s on 4 vCPUs (Intel Xeon).", "r²SCAN+SOC single point with band energies (21 atoms, 72 k-points, bands at 12 k-points): 24 s on 16 vCPUs (AMD EPYC).", "Together these used 24 vCPU-minutes."]}}